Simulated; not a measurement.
{"material": "amorphous Hf₀.₈Y₀.₂O₁.₁₆N₀.₅ on monolayer WSe₂", "family": "amorphous insulators on monolayer channels", "design": {"channel": "WSe2", "host": "Hf", "guest": "Y", "share": 0.2, "nitrogen": 0.3}, "what": "one periodic stack of partly crystallised Hf₀.₈Y₀.₂O₁.₁₆N₀.₅ and monolayer WSe₂, with two interfaces", "formula": "Hf36W12Y9H8N23O55Se24", "method": "A stack is periodic, with one perfect trigonal prismatic sheet of 12 formula units between the two faces of a film of the insulator. The film was melted and quenched alone by the learned potential PET-MAD, with every mass set to 25 u, and four hydrogens on each face, which extra anions balance (two H₂O in an oxide). Restraints kept it within 21 Å, the anions apart, and each hydrogen on an anion near its face. That potential, with D3's dispersion, laid the sheet on the film and set the stack's height. Then r²SCAN+rVV10 relaxed its atoms for up to about eight steps at Γ, and r²SCAN at one other k-point lined up the sheet and the film's middle by the potentials at their atoms. The insulator's edges are medians over 6 cells of the glass alone, which PET-MAD quenched and r²SCAN relaxed. They are from PBE0 with 1/ε∞ of exact exchange, in one snapshot of PET-MAD's zero-point and 300 K vibrations. The sheet is cut from the 2H crystal, as r²SCAN+rVV10 relaxes that. Its edges are the free sheet's in HSE06, each moved as spin–orbit coupling moves r²SCAN's. The code is our DFT code, but for the crystal, the spin–orbit shifts and the glass's ε∞, which are VASP's.", "check_against_measurements": {"summary": "This method failed its check, against 20 barriers for holes by photoemission on MoS₂ and WS₂ of one or more layers. A change of insulator was 1.31 eV off (root mean square), where 0.5 was allowed and predicting no change gives 1.28. The values were 1.0 eV off, and the worst, one each of TiO₂ and ZnO, 2.5 eV. Three changes of channel on silica were 0.95 eV off, against 0.57. Six conduction edges by internal photoemission were from 0.4 eV too low to 1.4 eV too high. These figures are from before hydrogen was tethered to the anions in the melt. The channel's gap, which the barrier for electrons subtracts, is unchecked, as are the density, the permittivity and the bonds.", "properties": {}}, "caveats": ["The barriers rest on the dipoles of the film's faces, which the potential and the assumed amount of hydrogen set, and the standard errors leave that out. The potential feels no long-range field, and nothing keeps a film unpolarised. So a stack's barriers are for the film's middle, between faces whose own can differ by 2 eV. An insulator that is grown on a sheet may meet it quite differently, and its screening of the sheet's gap isn't included.", "A stack has a gap if r²SCAN gives it over 0.3 eV at its one k-point. The others are averaged in, and the mean is unsound if they are the majority.", "By our own rule, a cell is partly crystallised if its cations' strongest Bragg peak is over half a perfect crystal's. Glassy ones have 0.15 to 0.4 of it, and some lie between.", "The hybrid's gaps of these glasses can miss those of real films by about 2 eV either way. Silica's is 9.9 eV against a measured 8.9 (Afanas'ev and Stesmans, 2000).", "The quick quench leaves defects in some films, such as molecules of water, or silicon with under four anions."], "this_stack": {"electron_barrier_ev": 1.819, "hole_barrier_ev": 0.69, "r2scan_gap_at_one_k_point_ev": 1.816}, "mean_of_all_stacks": {"electron_barrier_ev": 1.687, "hole_barrier_ev": 0.821, "percent_with_a_gap": 100.0}, "partly_crystallised": true, "strongest_bragg_peak_of_the_cations": 0.52, "closest_pair_across_without_hydrogen": {"atoms": "Se–O", "angstrom": 3.2}, "hydrogens_on_no_anion": 0, "oxygens_with_two_or_more_hydrogens": 0, "quench_ps": 13.8, "structure_from_learned_potential": {"lattice_angstrom": [[11.424, 0.0, 0.0], [-5.712, 9.894, 0.0], [0.0, 0.0, 23.73]], "sites_fractional": [["W", 0.1619, 0.7126, 0.0717], ["Se", 0.8281, 0.3797, 0.0], ["Se", 0.829, 0.3794, 0.141], ["W", 0.3295, 0.0449, 0.0718], ["Se", 0.9954, 0.7125, 0.0011], ["Se", 0.995, 0.7123, 0.1416], ["W", 0.1625, 0.2147, 0.0716], ["Se", 0.8266, 0.8764, 0.0017], ["Se", 0.8294, 0.8804, 0.1412], ["W", 0.3268, 0.5449, 0.0735], ["Se", 0.9959, 0.2126, 0.0005], ["Se", 0.9932, 0.215, 0.1393], ["W", 0.4933, 0.8794, 0.0726], ["Se", 0.1641, 0.5471, 0.0016], ["Se", 0.1588, 0.5449, 0.1422], ["W", 0.4947, 0.3803, 0.0722], ["Se", 0.1638, 0.049, 0.0024], ["Se", 0.163, 0.0454, 0.1407], ["W", 0.6612, 0.7115, 0.0733], ["Se", 0.329, 0.3812, 0.0023], ["Se", 0.3275, 0.378, 0.1429], ["W", 0.8282, 0.0458, 0.0704], ["Se", 0.4932, 0.7114, 0.0044], ["Se", 0.4946, 0.7134, 0.1439], ["W", 0.6625, 0.2141, 0.0707], ["Se", 0.3286, 0.8786, 0.0015], ["Se", 0.327, 0.8786, 0.1424], ["W", 0.8284, 0.5455, 0.0713], ["Se", 0.4937, 0.2136, 0.0014], ["Se", 0.4957, 0.2131, 0.1416], ["W", 0.9951, 0.8784, 0.0714], ["Se", 0.6608, 0.5461, 0.0021], ["Se", 0.6622, 0.5447, 0.1424], ["W", 0.9949, 0.3808, 0.0702], ["Se", 0.6598, 0.0442, 0.0012], ["Se", 0.6627, 0.0487, 0.1397], ["O", 0.379, 0.784, 0.8425], ["Hf", 0.5509, 0.2742, 0.7024], ["Hf", 0.4371, 0.5219, 0.4927], ["O", 0.0444, 0.6229, 0.8205], ["O", 0.2048, 0.2559, 0.8641], ["O", 0.4391, 0.0763, 0.8684], ["O", 0.6248, 0.9689, 0.817], ["O", 0.3798, 0.3567, 0.4382], ["N", 0.0405, 0.104, 0.5106], ["O", 0.8353, 0.5801, 0.7431], ["Hf", 0.6887, 0.9118, 0.5575], ["O", 0.1841, 0.2317, 0.5959], ["Hf", 0.6761, 0.6161, 0.3429], ["O", 0.3053, 0.7776, 0.2923], ["O", 0.564, 0.1225, 0.7469], ["Hf", 0.4351, 0.9673, 0.8043], ["Hf", 0.2483, 0.1994, 0.5055], ["O", 0.5106, 0.0688, 0.2712], ["O", 0.1479, 0.944, 0.8842], ["Hf", 0.039, 0.2642, 0.7168], ["Hf", 0.3164, 0.7127, 0.5354], ["Hf", 0.6202, 0.3496, 0.5673], ["O", 0.6692, 0.7939, 0.3331], ["N", 0.2951, 0.7505, 0.619], ["Hf", 0.1009, 0.4613, 0.4595], ["Y", 0.6818, 0.1399, 0.3348], ["O", 0.8382, 0.888, 0.4469], ["Hf", 0.4982, 0.7958, 0.2933], ["N", 0.2466, 0.8768, 0.7691], ["Hf", 0.7527, 0.1435, 0.7794], ["Hf", 0.8583, 0.926, 0.7317], ["Hf", 0.3537, 0.3727, 0.7995], ["O", 0.2959, 0.2954, 0.2841], ["Y", 0.351, 0.9805, 0.6056], ["O", 0.9373, 0.4845, 0.461], ["N", 0.5084, 0.9039, 0.36], ["Y", 0.5676, 0.3353, 0.4192], ["Y", 0.7419, 0.1915, 0.4867], ["N", 0.3919, 0.6054, 0.3326], ["Hf", 0.9291, 0.5572, 0.5369], ["N", 0.7822, 0.3587, 0.301], ["O", 0.2639, 0.0469, 0.2955], ["Y", 0.0348, 0.9818, 0.5909], ["Hf", 0.1884, 0.9077, 0.4729], ["O", 0.2254, 0.2873, 0.729], ["Hf", 0.1345, 0.556, 0.6351], ["N", 0.0124, 0.8981, 0.7645], ["Hf", 0.7201, 0.1229, 0.642], ["Hf", 0.9718, 0.0877, 0.4261], ["O", 0.6991, 0.9648, 0.262], ["O", 0.0331, 0.34, 0.6384], ["O", 0.4428, 0.384, 0.5505], ["N", 0.8027, 0.3159, 0.8252], ["O", 0.1997, 0.0691, 0.4359], ["N", 0.8028, 0.5899, 0.3951], ["N", 0.8382, 0.7817, 0.6743], ["O", 0.7997, 0.0795, 0.3979], ["Hf", 0.9986, 0.7447, 0.691], ["Hf", 0.2682, 0.673, 0.3701], ["O", 0.0717, 0.6099, 0.7051], ["O", 0.4865, 0.1579, 0.3656], ["Hf", 0.3636, 0.9635, 0.3328], ["Hf", 0.8841, 0.4677, 0.3732], ["O", 0.8269, 0.2879, 0.712], ["Hf", 0.0367, 0.2574, 0.5571], ["N", 0.0085, 0.0631, 0.2479], ["Y", 0.3701, 0.3899, 0.6432], ["O", 0.7993, 0.8132, 0.5575], ["O", 0.5727, 0.1781, 0.6247], ["Hf", 0.0906, 0.8198, 0.82], ["Hf", 0.7959, 0.698, 0.4658], ["Hf", 0.9186, 0.4638, 0.7695], ["O", 0.0805, 0.4242, 0.764], ["O", 0.2196, 0.3904, 0.5066], ["N", 0.087, 0.5097, 0.3752], ["N", 0.6375, 0.4479, 0.6477], ["O", 0.4493, 0.3466, 0.8717], ["O", 0.5613, 0.6293, 0.657], ["O", 0.0019, 0.7556, 0.4926], ["O", 0.1531, 0.9264, 0.6587], ["N", 0.5184, 0.4086, 0.7518], ["O", 0.0251, 0.0736, 0.6834], ["O", 0.9666, 0.9733, 0.3517], ["Hf", 0.3445, 0.4112, 0.353], ["Hf", 0.8447, 0.9034, 0.2837], ["N", 0.5275, 0.4245, 0.337], ["O", 0.6162, 0.7193, 0.8836], ["O", 0.9294, 0.1322, 0.7799], ["N", 0.1162, 0.5484, 0.5449], ["Y", 0.6356, 0.8573, 0.4177], ["O", 0.7407, 0.2911, 0.4076], ["O", 0.7578, 0.0294, 0.7045], ["Hf", 0.3016, 0.1285, 0.8771], ["N", 0.5965, 0.6356, 0.4406], ["O", 0.3642, 0.1799, 0.6737], ["O", 0.4736, 0.6788, 0.5503], ["O", 0.3822, 0.5589, 0.8016], ["N", 0.8004, 0.7091, 0.2722], ["O", 0.2408, 0.8376, 0.3989], ["Hf", 0.5375, 0.7577, 0.819], ["O", 0.561, 0.229, 0.4994], ["O", 0.2898, 0.5327, 0.6618], ["O", 0.3345, 0.8842, 0.5138], ["Hf", 0.4575, 0.7388, 0.6575], ["N", 0.8275, 0.1101, 0.5757], ["N", 0.232, 0.0321, 0.5466], ["O", 0.1376, 0.2417, 0.3765], ["O", 0.8026, 0.355, 0.5605], ["Hf", 0.7569, 0.6485, 0.6061], ["O", 0.2991, 0.1477, 0.794], ["Y", 0.2381, 0.6461, 0.7762], ["O", 0.4457, 0.7819, 0.736], ["O", 0.3125, 0.6249, 0.4529], ["N", 0.7336, 0.5434, 0.5284], ["Y", 0.475, 0.2465, 0.2788], ["O", 0.9647, 0.2653, 0.4736], ["N", 0.5771, 0.9268, 0.6196], ["N", 0.9448, 0.6558, 0.6128], ["O", 0.6225, 0.9635, 0.4921], ["Hf", 0.1857, 0.0631, 0.7239], ["Hf", 0.6651, 0.5927, 0.7235], ["Hf", 0.1403, 0.1171, 0.3124], ["O", 0.6869, 0.7596, 0.7673], ["H", 0.0405, 0.1141, 0.2113], ["H", 0.7059, 0.0109, 0.2265], ["H", 0.8182, 0.3846, 0.2609], ["H", 0.8508, 0.6727, 0.2496], ["H", 0.7964, 0.3232, 0.8676], ["H", 0.5418, 0.3692, 0.8648], ["H", 0.5892, 0.6939, 0.922], ["H", 0.1103, 0.2128, 0.8538]]}, "structure_after_r2scan": {"lattice_angstrom": [[11.424, 0.0, 0.0], [-5.712, 9.894, 0.0], [0.0, 0.0, 23.73]], "sites_fractional": [["W", 0.1768, 0.7628, 0.0754], ["Se", 0.8434, 0.43, 0.0044], ["Se", 0.8445, 0.4304, 0.1456], ["W", 0.3438, 0.0941, 0.0752], ["Se", 0.0093, 0.7612, 0.0047], ["Se", 0.0102, 0.7633, 0.1456], ["W", 0.1775, 0.2636, 0.0745], ["Se", 0.8415, 0.9273, 0.0043], ["Se", 0.8435, 0.9285, 0.1454], ["W", 0.3424, 0.5955, 0.0762], ["Se", 0.0099, 0.2628, 0.004], ["Se", 0.0101, 0.2635, 0.1447], ["W", 0.5084, 0.9293, 0.0761], ["Se", 0.1776, 0.5966, 0.0048], ["Se", 0.1751, 0.5955, 0.1462], ["W", 0.5084, 0.4297, 0.0753], ["Se", 0.1782, 0.0963, 0.0044], ["Se", 0.1772, 0.0953, 0.1445], ["W", 0.6758, 0.7622, 0.0758], ["Se", 0.3436, 0.4312, 0.0044], ["Se", 0.3418, 0.4281, 0.1463], ["W", 0.844, 0.0955, 0.0746], ["Se", 0.5087, 0.763, 0.0061], ["Se", 0.5091, 0.7628, 0.1472], ["W", 0.678, 0.2642, 0.0752], ["Se", 0.3432, 0.9275, 0.0046], ["Se", 0.3419, 0.9285, 0.1467], ["W", 0.8428, 0.5957, 0.0754], ["Se", 0.5106, 0.2629, 0.0053], ["Se", 0.5097, 0.263, 0.1455], ["W", 0.0095, 0.9285, 0.0746], ["Se", 0.6758, 0.5957, 0.0053], ["Se", 0.6755, 0.595, 0.1461], ["W", 0.01, 0.4298, 0.0747], ["Se", 0.6757, 0.0955, 0.0049], ["Se", 0.6779, 0.0978, 0.1445], ["O", 0.3619, 0.7526, 0.8373], ["Hf", 0.5622, 0.2551, 0.6991], ["Hf", 0.4377, 0.5036, 0.4961], ["O", 0.0422, 0.5928, 0.8188], ["O", 0.2038, 0.232, 0.8657], ["O", 0.4304, 0.0459, 0.8678], ["O", 0.6191, 0.9438, 0.8104], ["O", 0.3898, 0.3519, 0.4335], ["N", 0.0488, 0.1045, 0.5103], ["O", 0.8266, 0.5624, 0.7442], ["Hf", 0.687, 0.8955, 0.5578], ["O", 0.1493, 0.2297, 0.6134], ["Hf", 0.6993, 0.6319, 0.3398], ["O", 0.3113, 0.7878, 0.2902], ["O", 0.5468, 0.0849, 0.744], ["Hf", 0.4252, 0.9398, 0.8014], ["Hf", 0.247, 0.1862, 0.49], ["O", 0.5089, 0.0707, 0.271], ["O", 0.1385, 0.916, 0.8844], ["Hf", 0.0343, 0.2264, 0.7034], ["Hf", 0.2942, 0.6752, 0.5335], ["Hf", 0.6, 0.3249, 0.5627], ["O", 0.677, 0.8033, 0.3327], ["N", 0.2834, 0.7232, 0.6166], ["Hf", 0.105, 0.4281, 0.444], ["Y", 0.6811, 0.1457, 0.3357], ["O", 0.819, 0.8802, 0.4535], ["Hf", 0.5056, 0.8138, 0.2936], ["N", 0.2384, 0.8706, 0.7647], ["Hf", 0.7434, 0.118, 0.7711], ["Hf", 0.8642, 0.9026, 0.7364], ["Hf", 0.3534, 0.3421, 0.7977], ["O", 0.2956, 0.3011, 0.2958], ["Y", 0.3395, 0.9592, 0.6019], ["O", 0.9802, 0.5061, 0.4536], ["N", 0.51, 0.9129, 0.3614], ["Y", 0.5905, 0.3547, 0.4178], ["Y", 0.719, 0.1598, 0.4819], ["N", 0.4062, 0.6236, 0.3309], ["Hf", 0.9215, 0.5207, 0.5317], ["N", 0.7765, 0.3644, 0.3004], ["O", 0.2666, 0.057, 0.3002], ["Y", 0.041, 0.9848, 0.588], ["Hf", 0.1794, 0.8896, 0.4701], ["O", 0.2222, 0.2619, 0.7304], ["Hf", 0.1131, 0.5327, 0.6357], ["N", 0.0009, 0.8587, 0.7649], ["Hf", 0.7462, 0.1504, 0.6289], ["Hf", 0.949, 0.0803, 0.4326], ["O", 0.7069, 0.9841, 0.2647], ["O", 0.9748, 0.311, 0.6355], ["O", 0.4312, 0.3576, 0.5501], ["N", 0.7926, 0.282, 0.8218], ["O", 0.2013, 0.0546, 0.4248], ["N", 0.8138, 0.5958, 0.3946], ["N", 0.8245, 0.7475, 0.6728], ["O", 0.7738, 0.0689, 0.4049], ["Hf", 0.9893, 0.7183, 0.6892], ["Hf", 0.263, 0.6682, 0.3643], ["O", 0.0641, 0.5904, 0.7082], ["O", 0.4966, 0.1678, 0.3655], ["Hf", 0.3621, 0.967, 0.3349], ["Hf", 0.8957, 0.4739, 0.37], ["O", 0.7642, 0.2889, 0.7079], ["Hf", 0.0345, 0.2625, 0.5551], ["N", 0.0244, 0.0901, 0.2597], ["Y", 0.3592, 0.367, 0.65], ["O", 0.7901, 0.7864, 0.5568], ["O", 0.566, 0.1597, 0.6173], ["Hf", 0.0879, 0.7901, 0.82], ["Hf", 0.7933, 0.6923, 0.4686], ["Hf", 0.9009, 0.4384, 0.7674], ["O", 0.0395, 0.3713, 0.754], ["O", 0.2253, 0.3738, 0.5019], ["N", 0.0911, 0.4937, 0.3631], ["N", 0.6293, 0.4319, 0.6427], ["O", 0.45, 0.3171, 0.8721], ["O", 0.5227, 0.5928, 0.6648], ["O", 0.9958, 0.7479, 0.4938], ["O", 0.1448, 0.8953, 0.6534], ["N", 0.5152, 0.3804, 0.7481], ["O", 0.0254, 0.0355, 0.6854], ["O", 0.9595, 0.9799, 0.3585], ["Hf", 0.3751, 0.4389, 0.3551], ["Hf", 0.8545, 0.9242, 0.2864], ["N", 0.5469, 0.4429, 0.333], ["O", 0.5953, 0.7022, 0.8862], ["O", 0.9134, 0.0849, 0.7792], ["N", 0.1036, 0.4986, 0.5463], ["Y", 0.6153, 0.8373, 0.419], ["O", 0.7577, 0.304, 0.4085], ["O", 0.8149, 0.0881, 0.693], ["Hf", 0.2941, 0.1001, 0.8767], ["N", 0.5911, 0.6197, 0.4397], ["O", 0.3596, 0.1482, 0.6727], ["O", 0.4569, 0.6522, 0.552], ["O", 0.3788, 0.5298, 0.7998], ["N", 0.8257, 0.7363, 0.2705], ["O", 0.2325, 0.8266, 0.3956], ["Hf", 0.5261, 0.733, 0.8161], ["O", 0.5529, 0.2163, 0.4917], ["O", 0.2497, 0.4948, 0.6713], ["O", 0.3034, 0.8455, 0.5133], ["Hf", 0.4517, 0.726, 0.6547], ["N", 0.8265, 0.094, 0.564], ["N", 0.2348, 0.0308, 0.5406], ["O", 0.1246, 0.2461, 0.393], ["O", 0.7896, 0.3228, 0.5563], ["Hf", 0.7652, 0.6217, 0.6032], ["O", 0.2955, 0.1249, 0.7947], ["Y", 0.2261, 0.5957, 0.7706], ["O", 0.4294, 0.7554, 0.7346], ["O", 0.3019, 0.6083, 0.447], ["N", 0.7293, 0.5173, 0.5231], ["Y", 0.4749, 0.2488, 0.2817], ["O", 0.9495, 0.2537, 0.4723], ["N", 0.5936, 0.9155, 0.6256], ["N", 0.9436, 0.6156, 0.6108], ["O", 0.5947, 0.9318, 0.496], ["Hf", 0.1934, 0.0269, 0.724], ["Hf", 0.6539, 0.5728, 0.7206], ["Hf", 0.1477, 0.1258, 0.3291], ["O", 0.6805, 0.7394, 0.7665], ["H", 0.0652, 0.1587, 0.2285], ["H", 0.7094, 0.0342, 0.2311], ["H", 0.8087, 0.3922, 0.2599], ["H", 0.8844, 0.7062, 0.2502], ["H", 0.8008, 0.278, 0.8643], ["H", 0.5391, 0.33, 0.8653], ["H", 0.578, 0.6292, 0.9112], ["H", 0.1101, 0.1888, 0.8537]]}, "definitions": "The barrier for holes is the channel's valence edge less the insulator's, and that for electrons is the insulator's conduction edge less the channel's. By our own rule, the glass's valence edge passes over one filled level for every 20 anions, which in oxides usually puts it 0.2 to 0.7 eV under the highest, and with nitrogen can put it further. Its conduction edge passes over up to as many empty levels that are spread over fewer than ten atoms.", "run_times": ["r²SCAN and HSE06 on the channel in our DFT code, 2 runs (3 to 12 atoms): 24 to 45 s each on 16 vCPUs (AMD EPYC, Intel Xeon).", "melt, quench and vibrations of the glass with PET-MAD, 6 runs (106 atoms): 1,800 to 2,693 s each on 4 vCPUs (AMD EPYC).", "r²SCAN relaxation of the glass in our DFT code, 6 runs (106 atoms): 135 to 585 s each on 16 vCPUs (AMD EPYC).", "levels of the glass in our DFT code, once with HSE06 and twice with dielectric-dependent PBE0, 6 runs (106 atoms): 565 to 1,145 s each on 16 vCPUs (AMD EPYC).", "melt and quench of the film with PET-MAD, 16 runs (131 atoms): 1,920 to 2,799 s each on 4 vCPUs (AMD EPYC).", "relaxation of the sheet on the film with PET-MAD and D3, 16 runs (167 atoms): 515 to 703 s each on 4 vCPUs (AMD EPYC).", "r²SCAN+rVV10 relaxation of the stack in our DFT code, 16 runs (167 atoms): 125 to 230 s each on 16 vCPUs (AMD EPYC)."]}